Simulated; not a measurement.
{"formula": "HfI4", "space_group": "C2/c", "property": "point defect", "of": {"defect": "interstitial Cu"}, "method": {"name": "r²SCAN+rVV10 supercell at one k-point, searched from several starting structures in PBEsol, corrected for its size, and set against HSE06's band edges", "program": "VASP 6.6.1, with our DFT code for the band edges and the permittivity, and pydefect 0.10.1 for the correction"}, "notes": ["Charges from +3 to −1 were calculated, in a supercell of 60 atoms whose images lie 11.8 Å apart. There, at one mean-value k-point, away from Γ, VASP relaxed 17 defect structures with PBEsol, and then, with r²SCAN+rVV10, the best at each charge that the defect held. A relaxation stops, often at its first step in the second functional, once it is predicted to gain under 4 meV more in the first or 8 meV in the second, and that gain is counted. One that runs out of steps may have up to 50 meV left. The size correction (after Kumagai and Oba) uses a static permittivity of 5.5 to 9.0 by axis.", "Where Cu has a partly filled d or f shell, its levels are less sure, since r²SCAN misplaces such a shell.", "The remaining notes are on the crystal's structure and ground state.", "The gap of a halide in r²SCAN+rVV10 is typically 25 to 35% too narrow, by our tests.", "With spin–orbit coupling a gap in r²SCAN+rVV10 is usually too narrow, so it needn't be nearer the real one than the gap without."], "caution": "Some of these results are doubtful; see the notes after them.", "values": {"host_band_gap_eV": 2.86, "stable_charges": [1, 0, -1], "transition_levels": [{"charges": "+1/0", "above_valence_band_eV": 2.17, "below_conduction_band_eV": 0.69, "kind": "electron localised at the defect"}, {"charges": "0/-1", "above_valence_band_eV": null, "below_conduction_band_eV": null}], "formation_energy_with_fermi_level_at_valence_band_top_eV": {"+2": -0.7, "+1": -0.9, "0": 1.27, "-1": 3.85}, "formation_energy_with_fermi_level_in_mid_gap_eV": 0.53, "growth_for_these_energies": {"favours_the_defect": "most", "chemical_potentials_from_elements_at_0_K_eV": {"Cu": 0.0}, "in_equilibrium_with": ["elemental Cu"]}, "unpaired_electrons": {"+1": 0, "0": 1, "-1": 0}, "capture_of_a_carrier": {"charge_before": 0, "captures": "hole", "zero_phonon_line_eV": 2.17, "relaxation_energy_eV": 0.5, "mean_phonon_energy_meV": 14, "huang_rhys_factor": 36.3, "classical_barrier_to_nonradiative_capture_eV": 1.42, "emission_peak_if_radiative_eV": 1.68, "emission_width_at_300_K_eV": 0.38}}, "structure": {"cell": {"a": 11.801, "b": 11.813, "c": 12.918, "beta": 116.36}, "sites": [["Hf", "8f", 0.0772, 0.1385, 0.1248], ["I", "8f", 0.0535, 0.3658, 0.115], ["I", "8f", 0.0633, 0.1161, 0.6201], ["I", "8f", 0.1742, 0.1172, 0.37], ["I", "8f", 0.1898, 0.3759, 0.8645]], "relaxed_in": "r²SCAN+rVV10", "starting_structure": "a measured one from the Crystallography Open Database"}, "ground_state": {"method": "r²SCAN+rVV10", "program": "our DFT code", "energy_above_hull_meV_per_atom": 0, "magnetic_order": "none"}, "notes_on_the_results": {"notes": ["Aligned by the mean electrostatic potential, HSE06's valence-band top lies 0.31 eV below r²SCAN+rVV10's, and its conduction-band bottom 0.24 eV above r²SCAN+rVV10's, whose gap is 2.31 eV with the supercell's settings. These values leave out spin–orbit coupling, which narrows the ground state's gap by 0.28 eV. Unless it is said below, a deep level stays put while those edges move, so its depth changes by that edge's shift.", "At the level (+1/0) the electron is localised on a pair of Hf that were 4.34 Å apart. Its energy is taken from the orbital that it fills, in the distorted cell with that orbital empty, since r²SCAN would spread it out, and moves with the conduction-band bottom from r²SCAN to HSE06. The level (0/−1) isn't settled, since if the localised electron comes out too deep, it comes out too near the conduction band. The crossing (+1/−1) doesn't depend on that, and lies 2.38 eV above the valence-band top.", "At a charge of +1, it has 4 I at 2.56 to 2.62 Å. At a charge of −1, it has 2 I at 2.53 Å and 2 Hf at 2.59 Å. At a charge of 0 the defect has the localised electron. It is shared by two Hf, which close from 4.34 to 3.83 Å and hold 45% and 30% of its orbital.", "At a charge of 0 the defect can capture a hole from the valence-band top, which frees 2.17 eV. The atoms then move, by 6.6 amu^½ Å in mass-weighted distance, and give 0.50 eV to phonons, so the emission peaks at 1.68 eV. Of that relaxation, 0.11 eV is the correction for the cell's size, mostly for the ions' polarisation beyond it. The motion and its forces are only those within the cell. By the forces that set off that motion, the phonons' mean energy is 14 meV, and so the Huang–Rhys factor is 36. That makes the band 0.19 eV wide at half its height in the cold, and 0.38 eV at 300 K. The two states' parabolas cross 1.4 eV up, which is the classical barrier to capture without light. Any error in HSE06's gap passes into these energies. Stiff modes rule the phonons' mean energy, so the Huang–Rhys factor is a lower bound. The hole is taken from its band's edge, though by this method it first traps itself in this crystal, by 0.23 eV, which would lower the zero-phonon line by as much. In our tests in GaN, this method's emission peaks were 0.15 to 0.9 eV too low.", "These numbers aren't settled, and are only for information. Counted from the valence-band top, the runs put the level (0/−1) at 2.58 eV.", "With the Fermi level at the valence-band top, the formation energy is 0.30 eV at a charge of +3. By these runs that charge is never stable, and in a larger cell the defect may not keep it.", "With the Fermi level less than 0.90 eV above the valence-band top its energy is below zero, so it would form until it had pushed the Fermi level back.", "The charge 0 is stable by only 0.20 eV, which is within this method's error, so it may not be stable at all. Only its likeliest places were calculated, so a lower one may have been missed. Only the nearest neighbours are listed, so longer bonds may be left out. HSE06 often makes so wide a gap too narrow, by a few tenths of an eV or, in the widest, by over 2 eV, so levels may lie further from one edge or both than is given, and one just inside the true gap may be missed. The edges' error also passes into the formation energies of charged states, and of those with a shallow or localised carrier.", "The remaining notes are on the crystal's structure and ground state.", "The ground state's band edges weren't searched for again with spin–orbit coupling, so its gap with that may be too wide."], "on_the_method": {"known_error": "This sort of defect wasn't checked systematically, but donors' levels deeper than 0.1 eV were 0.4 eV from measured ones on average, and anion vacancies' 0.6 eV; formation energies were 0.5 eV off for Schottky and Frenkel pairs, nearly all in halides, and a like calculation of neutral oxygen vacancies was 0.8 eV off."}}, "run_times": {"this_property": ["Our DFT code, r²SCAN single point (20 atoms, 12 k-points): 16 s on 4 vCPUs (AMD EPYC).", "Our DFT code, r²SCAN single point (20 atoms, 75 k-points): 20 s on 16 vCPUs (AMD EPYC).", "Our DFT code, r²SCAN single point with band energies, 2 runs (20 atoms): 16 s (30 k-points, bands at 4 k-points) and 37 s (12 k-points, bands at 42 k-points) on 16 vCPUs.", "Our DFT code, r²SCAN single point with band energies (20 atoms, 12 k-points, bands at 5 k-points): 25 s on 4 vCPUs (AMD EPYC).", "Our DFT code, HSE06 single point with band energies (20 atoms, 12 k-points, bands at 1 k-point): 6.4 min on 32 vCPUs (Intel Xeon).", "Our DFT code, r²SCAN DFPT Γ-point phonons, permittivity and Born charges with their ground state (20 atoms, 24 k-points, further k-points of its own for the field's response): 4.4 min on 16 vCPUs (Intel Xeon).", "pydefect, finite-size charge corrections, 27 runs: 2 to 3 s each on 4 vCPUs, summing to 68 s.", "Its runs, timed or not, include those on the perfect crystal, and any on an element, but not those behind its hull of competing phases."]}}